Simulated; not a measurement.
{"formula": "In7S10", "space_group": "R32", "property": "large polarons", "method": {"name": "r²SCAN+rVV10, by Fröhlich's model and Feynman's solution of it, from the band masses, the Born charges and the vibrations at Γ, with the response to a field in r²SCAN", "program": "dft", "known_error": "In our tests on six simple semiconductors and halides, the electrons' coupling lay within 20% of the value that follows from measurements in five (listed by Devreese, arXiv:cond-mat/0004497) and was half of it in CuCl (whose measured phonon we took from memory), and holes, edges of d or f bands and compounds of Pb, Bi or Po weren't tested."}, "notes": ["Spin–orbit coupling is left out. Where an edge is made of the levels of In, other than s levels, it can change that carrier's mass severalfold, and the other values change with the mass.", "Masses are in electron masses, at the polar phonons' energy from each band edge, and α is the Fröhlich coupling. The model leaves out short-range forces, which can trap a carrier whatever its α.", "Here k is in the reciprocal vectors of the cell that is given.", "The remaining notes are on the crystal's structure and ground state.", "The gap in r²SCAN+rVV10 is typically 20 to 30% too narrow, by our tests."], "values": {"electron_frohlich_coupling": 1.28, "electron_polaron_binding_meV": 29, "electron_polaron_mass_m_e": 0.37, "hole_frohlich_coupling": null, "hole_polaron_binding_meV": null, "hole_polaron_mass_m_e": null, "mean_longitudinal_polar_phonon_meV": 22}, "structure": {"cell": {"a": 13.329, "c": 17.435}, "sites": [["In", "6c", 0, 0, 0.0782], ["In", "18f", -0.0034, 0.5718, 0.7475], ["In", "18f", 0.0937, 0.8954, 0.27], ["S", "6c", 0, 0, 0.3274], ["S", "9d", 0.3963, 0, 0], ["S", "9e", 0.8336, 0, 0.5], ["S", "18f", 0.0342, 0.5759, 0.3948], ["S", "18f", 0.0482, 0.1934, 0.1324]], "relaxed_in": "r²SCAN+rVV10", "starting_structure": "a guess, made by putting other elements into another crystal's structure, and relaxing or resizing it with learned potentials"}, "ground_state": {"method": "r²SCAN+rVV10", "program": "dft", "energy_above_hull_meV_per_atom": 64, "magnetic_order": "none"}, "notes_on_the_results": {"notes": ["ε∞ is 5.43 and ε₀ is 10.7, and 1/ε∞ − 1/ε₀, as a mean over directions, is 0.0896. The longitudinal polar modes that screen most lie between 7 and 45 meV. One mean stands for them only roughly.", "Electrons, at Γ: the conductivity mass is 0.29, and α uses ⟨√m⟩² = 0.29. Summed over the polar modes, α is 1.28, and with a mean phonon of 22 meV the length √(ħ/2mω) is 24.3 Å. The polaron is bound by 29.1 meV, and its mass is 0.37.", "Holes, at the zone-boundary point k = (0.5, 0, 0.5): the conductivity mass is 3.8, and α uses ⟨√m⟩² = 3.6. Summed over the polar modes, α is 4.52, and with a mean phonon of 22 meV the length √(ħ/2mω) is 6.9 Å. The polaron is bound by 107 meV, and its mass is 18. With the band's anisotropy, the coupling adds to the polaron's mass, to first order, as α = 6.20 would in a round band. By direction and band, the masses run from about 1.3 to 29 or more, so one mass stands for them only roughly. The polaron's mass is unsure, since at so strong a coupling it rises steeply with any error in α, and the carrier may trap itself. None of these numbers for the holes counts as a value, since in some directions their band turns back short of the energy at which its mass is fitted, so that the fitted masses jump from one direction to the next.", "Each band within 0.12 eV of an edge is calculated out to 0.4 Å⁻¹ from it, and interpolated smoothly between the calculated directions. The conductivity mass is from the carriers' mean squared speed in those bands, by Boltzmann's weights. Their kT is set to two fifths of the phonons' energy, so that a parabolic band's current would be carried at that energy.", "For the coupling and the range of masses, a band is taken as a parabola in each direction, which understates α and the polaron's mass where it flattens further out. Where it doesn't reach the phonons' energy, the parabola is fitted where it comes nearest to that, and is rough. In the coupling, a split-off band counts by its Boltzmann factor at 300 K, or is left out if it's over 0.04 eV away and flat in some direction. A polaron's mass is the conductivity mass times the factor that Feynman's whole solution gives for the ellipsoid that best fits its band."]}, "run_times": {"this_property": ["r²SCAN+rVV10 finite-difference Γ-point phonons with their ground state (34 atoms, 3×3×3 k-mesh): 11 min on 16 vCPUs (Intel Xeon).", "r²SCAN DFPT permittivity and Born charges with their ground state (34 atoms, 3×3×3 k-mesh, further k-points of its own for the field's response): 52 s on 16 vCPUs (AMD EPYC).", "r²SCAN+rVV10 single point with band energies, 2 runs (34 atoms, 3×3×3 k-mesh): 33 s (bands at 56 k-points) and 53 s (bands at 98 k-points) on 16 vCPUs (AMD EPYC).", "Together these used 3.6 vCPU-hours."]}}